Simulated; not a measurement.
{"formula": "Sc5Sn2Bi2", "space_group": "Cmce", "property": "Bader charges", "method": {"name": "r²SCAN, with Bader's analysis of the density", "program": "our DFT code", "known_error": "In our tests on over 100 crystals, our DFT code's and VASP's mean charges of an element differed by 0.01 e in the median, and by about 0.3 e at most, in perchlorates, where our DFT code's match a calculation with all the electrons."}, "notes": ["A Bader charge is not an oxidation state: in a salt it's usually smaller, and in an alloy it also counts how the atoms share the space.", "Our own script averages the atoms' charges, and gives any maximum of the density on a bond between two like atoms of a non-metal or metalloid to those atoms.", "Electrons between the atoms, as in an electride, count as an atom's unless the density has a maximum there.", "The values leave out spin–orbit coupling."], "caution": "The crystal's structure or ground state is in some doubt; see the notes after the results.", "values": {"mean_charges_e": {"Sc": 1.45, "Sn": -1.91, "Bi": -1.72}, "mean_basin_volumes_Å3": {"Sc": 13.2, "Sn": 36.0, "Bi": 42.4}}, "structure": {"cell": {"a": 14.697, "b": 7.789, "c": 7.796}, "sites": [["Sc", "4a", 0, 0, 0], ["Sc", "16g", 0.1306, 0.1608, 0.3382], ["Sn", "8f", 0, 0.141, 0.6397], ["Bi", "8d", 0.2041, 0, 0]], "relaxed_in": "r²SCAN", "starting_structure": "a calculated one from the Alexandria database"}, "ground_state": {"method": "r²SCAN", "program": "our DFT code", "energy_above_hull_meV_per_atom": 1, "magnetic_order": "ferromagnetic"}, "notes_on_the_results": {"notes": ["The remaining notes are on the crystal's structure and ground state.", "DFT often gives a metal weak moments that the real one lacks, so this one's may not be real."]}, "run_times": {"this_property": ["Our DFT code, r²SCAN single point with Bader charges (18 atoms, 200 k-points, spin-polarised): 59 s on 16 vCPUs (AMD EPYC)."]}}